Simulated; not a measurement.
{"series": "The resistance of grain boundaries in Mo (bcc): the misorientation of the (114) twin, on other planes through [1-10]", "what_changes": "the plane's inclination to (114). A member keeps its usual name, which may be another description of the same boundary.", "about": "These values are gathered from the members' own records, and the series may have further members that aren't given here. A pair of members is compared in the methods that have both. The methods disagree on it if two put it in opposite orders, each by more than any stated margin, and it's otherwise too close to tell if one is within that margin. Signs are counted likewise. A percentage is null where the mean size is within the margin. Agreement between methods doesn't show that they're right.", "quantities": [{"quantity": "the specific resistance at 300 K, in fΩ m²", "methods_and_checks": ["Landauer transmission from plane-wave DFT, in r²SCAN, PBEsol and LAK (the meta-GGA of Lebeda, Aschebrock and Kümmel), across one flat, ordered boundary that r²SCAN relaxed from potentials' proposals. The resistance leaves out the perfect crystals' ballistic one. This method missed its lab check. As a share of what measured polycrystals show for each boundary crossed, which is itself uncertain by up to twofold, the median resistance of clean coincidence boundaries was about 90% in Al, 20% in Cu and 20% in Ni. Against less certain measurements it was about 50% in Au and 80% in Mo. Aluminium's coherent twin resisted 9 times as much as in its one measurement, in each of two programs. Earlier studies by this method missed too, as real boundaries in bulk metals resisted more than the calculated ones."], "members": [{"member": "Σ9 (114)[1-10] symmetric tilt boundary, at 0°", "r²SCAN": 0.891, "PBEsol": 0.841, "LAK": 0.956}, {"member": "Σ9 (7 7 10)/(-1 -1 14)[1-10] asymmetric tilt boundary, at 25.2°", "note": "In the transmission's longer slab r²SCAN leaves a force of 0.14 eV/Å on a relaxed atom.", "r²SCAN": 1.18, "PBEsol": 1.12, "LAK": 1.25}, {"member": "Σ9 (111)/(-1-15)[1-10] asymmetric tilt boundary, at 35.3°", "r²SCAN": 1.08, "PBEsol": 1.04, "LAK": 1.14}, {"member": "Σ9 (110)/(-7-78)[1-10] asymmetric tilt boundary, at 70.5°", "note": "In the transmission's longer slab r²SCAN leaves a force of 0.14 eV/Å on a relaxed atom.", "r²SCAN": 1.02, "PBEsol": 0.958, "LAK": 1.1}, {"member": "Σ9 (221)[1-10] symmetric tilt boundary, at 90°", "note": "In the transmission's longer slab r²SCAN leaves a force of 0.11 eV/Å on a relaxed atom.", "r²SCAN": 0.892, "PBEsol": 0.845, "LAK": 0.943}], "agreement": {"margin": 0.02, "all methods": {"on_each_member's_sign": {"agree": 5, "disagree": 0}, "on_each_pair's_order": {"agree": 9, "disagree": 0, "too_close_to_tell": 1}}, "PBEsol against r²SCAN": {"on_each_member's_sign": {"agree": 5, "disagree": 0}, "on_each_pair's_order": {"agree": 9, "disagree": 0, "too_close_to_tell": 1}, "mean_difference": -0.0518, "mean_absolute_difference_as_percent_of_the_mean_size": 5.1, "mean_absolute_difference_in_changes_between_members_as_percent_of_their_mean_size": 7.4}, "LAK against r²SCAN": {"on_each_member's_sign": {"agree": 5, "disagree": 0}, "on_each_pair's_order": {"agree": 9, "disagree": 0, "too_close_to_tell": 1}, "mean_difference": 0.0652, "mean_absolute_difference_as_percent_of_the_mean_size": 6.4, "mean_absolute_difference_in_changes_between_members_as_percent_of_their_mean_size": 8.9}}}]}